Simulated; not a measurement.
{"formula": "Li4ZnMnO6", "space_group": "C2", "property": "electric field gradients and quadrupole couplings", "method": {"name": "r²SCAN+U (U = 1.7 eV on Mn)", "program": "dft", "known_error": "In our tests on 74 crystals, none a known magnet or with a U, 83 quadrupole couplings lay typically 10% from the measured ones, but small ones can be far off, and in four salts with nearly degenerate d orbitals Fe's Mössbauer splittings were mostly 1.6 to 3 times too large."}, "notes": ["The gradients are for atoms at rest. Vzz is the tensor's principal value of largest size. A coupling is the size of eQVzz/h, for the isotope's tabulated quadrupole moment Q (Stone, IAEA, INDC(NDS)-0833, 2021). A site's number counts its element's sites in the structure's order.", "The gradients are those of the magnetic state, whose order, uneven filling of the orbitals or slight distortion can give a site a gradient or an asymmetry that the structure's symmetry forbids. Where it makes a site's atoms differ, the largest is given. An NQR line leaves out the hyperfine field of that order, which would split it.", "The remaining notes are on the crystal's structure and ground state.", "In our tests on oxides, the gap in r²SCAN with a U missed measured ones by 0.5 eV on average, and was about as often too wide as too narrow.", "r²SCAN+U can choose the wrong magnetic order, or give one to a crystal that really has none."], "caution": "Some of these results are doubtful; see the notes after them.", "values": {"sites": {"Li1": {"Vzz_1e21_V_per_m2": 0.12, "asymmetry": 0.43, "isotope": "7Li", "quadrupole_coupling_size_MHz": 0.116, "highest_NQR_line_MHz": 0.06}, "Li2": {"Vzz_1e21_V_per_m2": 0.073, "asymmetry": 0.27, "isotope": "7Li", "quadrupole_coupling_size_MHz": 0.071, "highest_NQR_line_MHz": 0.036}, "Li3": {"Vzz_1e21_V_per_m2": -0.151, "asymmetry": 0.15, "isotope": "7Li", "quadrupole_coupling_size_MHz": 0.146, "highest_NQR_line_MHz": 0.073}, "Li4": {"Vzz_1e21_V_per_m2": 0.026, "asymmetry": 0.54, "isotope": "7Li", "quadrupole_coupling_size_MHz": 0.025, "highest_NQR_line_MHz": 0.013}, "Zn": {"Vzz_1e21_V_per_m2": 0.78, "asymmetry": 0.1, "isotope": "67Zn", "quadrupole_coupling_size_MHz": 2.31, "highest_NQR_line_MHz": 0.693}, "Mn": {"Vzz_1e21_V_per_m2": -0.35, "asymmetry": 0.39, "Vzz_axis": "at 12° to its shortest bond (to O)", "isotope": "55Mn", "quadrupole_coupling_size_MHz": 2.78, "highest_NQR_line_MHz": 0.81}, "O1": {"Vzz_1e21_V_per_m2": -7.15, "asymmetry": 0.55, "isotope": "17O", "quadrupole_coupling_size_MHz": 4.43, "highest_NQR_line_MHz": 1.26}, "O2": {"Vzz_1e21_V_per_m2": -8.65, "asymmetry": 0.88, "isotope": "17O", "quadrupole_coupling_size_MHz": 5.35, "highest_NQR_line_MHz": 1.45}, "O3": {"Vzz_1e21_V_per_m2": -8.31, "asymmetry": 0.69, "isotope": "17O", "quadrupole_coupling_size_MHz": 5.14, "highest_NQR_line_MHz": 1.43}}}, "structure": {"cell": {"a": 5.002, "b": 8.63, "c": 5.036, "beta": 109.91}, "sites": [["Li", "2a", 0, 0, 0], ["Li", "2a", 0, 0.3241, 0], ["Li", "2a", 0, 0.671, 0], ["Li", "2b", 0, 0.1636, 0.5], ["Zn", "2b", 0, 0.8292, 0.5], ["Mn", "2b", 0, 0.497, 0.5], ["O", "4c", 0.222, 0.6562, 0.735], ["O", "4c", 0.234, 0.4887, 0.2733], ["O", "4c", 0.2448, 0.3447, 0.729]], "relaxed_in": "r²SCAN+U (U = 1.7 eV on Mn)", "starting_structure": "a calculated one from the Open Quantum Materials Database"}, "ground_state": {"method": "r²SCAN+U", "program": "dft", "energy_above_hull_meV_per_atom": 96, "magnetic_order": "antiferromagnetic"}, "notes_on_the_results": {"notes": ["By Löwdin's projections, Mn's d orbitals hold 4.99 electrons, and dxy + dx²−y² − (dxz + dyz)/2 − dz² is −0.01, with z along the axis of Vzz. These counts move charge from anions to cations, so they compare only between sites with like neighbours, and to about 0.03 electron. A positive imbalance makes Vzz more positive, but uneven p orbitals, which aren't counted, often outweigh it.", "Where the asymmetry is near 1, Vzz's sign and axis say little.", "The remaining notes are on the crystal's structure and ground state.", "The electrons with a U may settle in several states, and this is the lowest that a search found in this cell."]}, "run_times": {"this_property": ["r²SCAN+U single point with electric field gradients (24 atoms, 500 k-points, spin-polarised): 66 s on 16 vCPUs (Intel Xeon).", "r²SCAN+U single point (24 atoms, 500 k-points, spin-polarised): 1.7 min on 16 vCPUs (Intel Xeon).", "Together these used 45 vCPU-minutes."]}}